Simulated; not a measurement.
{"series": "Li in place of Ga at the dislocations of GaN", "what_changes": "the dislocation", "about": "These values are gathered from the members' own records, and the series may have further members that aren't given here. A pair of members is compared in the methods that have both. The methods disagree on it if two put it in opposite orders, each by more than any stated margin, and it's otherwise too close to tell if one is within that margin. Signs are counted likewise. A percentage is null where the mean size is within the margin. Agreement between methods doesn't show that they're right.", "quantities": [{"quantity": "the binding energy at the best place found, with the Fermi level at mid-gap unless a note says otherwise, in eV (positive for attraction)", "methods_and_checks": ["Plane-wave PAW DFT, on periodic arrays of dislocations 1 to 4 nm apart. r²SCAN relaxed the structures, and the other methods are single points. This kind of calculation missed its small check against measurements. In Si, r²SCAN binds neutral O 44% and neutral B 90% more strongly than measured, and neutral Au 53% more weakly, though measurements average over sites. A weaker check of sites, mostly against images of nitride alloys, passed with 9 of 10: in eight cases in GaN, AlN and diamond (four from one experiment) r²SCAN puts the solute on the observed side of the core, as its size alone would, and in GaN it picks the dislocation that gathers more Al, but not the one that gathers more Mg. Binding energies in other hosts, and the charge levels, are unchecked."], "members": [{"member": "perfect basal screw dislocation (shuffle set)", "note": "Its charge is −2 at the core and −2 in the perfect crystal.", "r²SCAN": 0.98, "HSE06": 1.01, "dielectric-dependent r²SCAN hybrid": 1.04}, {"member": "threading edge (a-type) dislocation (5/7 ring)", "note": "Its charge is 0 at the core and −2 in the perfect crystal. Its Fermi level is 51% of the way up the gap.", "r²SCAN": 2.54, "HSE06": 2.99, "dielectric-dependent r²SCAN hybrid": 2.85}, {"member": "threading edge (a-type) dislocation (8 ring)", "note": "Its charge is −2 at the core and −2 in the perfect crystal. Its record lists doubts.", "r²SCAN": 1.49, "HSE06": 1.54, "dielectric-dependent r²SCAN hybrid": 1.65}, {"member": "threading screw (c-type) dislocation", "note": "Its charge is +1 at the core and −2 in the perfect crystal.", "r²SCAN": 3.17, "HSE06": 3.71, "dielectric-dependent r²SCAN hybrid": 3.63}, {"member": "threading mixed (a+c) dislocation", "note": "Its charge is 0 at the core and −2 in the perfect crystal. Its record lists doubts.", "r²SCAN": 2.49, "HSE06": 2.94, "dielectric-dependent r²SCAN hybrid": 2.7}], "agreement": {"margin": 0.03, "all methods": {"on_each_member's_sign": {"agree": 5, "disagree": 0}, "on_each_pair's_order": {"agree": 10, "disagree": 0}}, "HSE06 against r²SCAN": {"on_each_member's_sign": {"agree": 5, "disagree": 0}, "on_each_pair's_order": {"agree": 10, "disagree": 0}, "mean_difference": 0.304, "mean_absolute_difference_as_percent_of_the_mean_size": 14.2, "mean_absolute_difference_in_changes_between_members_as_percent_of_their_mean_size": 26.2}, "dielectric-dependent r²SCAN hybrid against r²SCAN": {"on_each_member's_sign": {"agree": 5, "disagree": 0}, "on_each_pair's_order": {"agree": 10, "disagree": 0}, "mean_difference": 0.24, "mean_absolute_difference_as_percent_of_the_mean_size": 11.2, "mean_absolute_difference_in_changes_between_members_as_percent_of_their_mean_size": 17.5}}}]}